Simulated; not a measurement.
{"material": "amorphous Co₆₂Zr₁₇Fe₁₄Ni₇", "nominal_atomic_percent": {"Co": 62.0, "Fe": 14.0, "Ni": 7.0, "Zr": 17.0}, "how_its_cells_were_made": "The learned potential PET-OMat-S 1.0 cooled 4 melts of about 100 atoms (starting temperature 1600 to 1900 K) at 13 to 15 K/ps, with its pressure corrected to DFT's, to 45% of their starting temperature, and then to 300 K in a few ps. VASP, in r²SCAN at one k-point, with collinear spin from a ferromagnetic start, then relaxed each glass's atoms and volume at 0 K. So fast a quench leaves more disorder than a real glass has, and the composition may really crystallise or unmix.", "cell": "Number 2 of 4. One cell's values scatter about the glass's.", "atoms_in_the_cell": {"Co": 62, "Fe": 14, "Ni": 7, "Zr": 17}, "structure": {"method": "A learned potential's quench, relaxed in r²SCAN by VASP.", "cubic_cell_side_angstrom": 10.889, "positions_angstrom": {"Co": [[10.84, 4.74, 7.11], [10.43, 7.23, 1.2], [0.75, 8.06, 9.63], [9.45, 4.66, 5.12], [3.69, 0.23, 6.38], [8.24, 1.29, 8.37], [1.01, 6.98, 7.26], [5.09, 1.94, 5.32], [7.73, 6.47, 10.58], [1.25, 6.88, 2.9], [7.15, 10.66, 1.71], [9.16, 9.18, 1.91], [2.21, 4.57, 3.72], [1.08, 2.79, 7.78], [5.81, 7.98, 9.5], [8.13, 5.02, 7.12], [3.9, 8.92, 5.21], [1.67, 8.0, 5.0], [10.86, 3.61, 9.67], [6.69, 1.38, 10.4], [4.9, 3.07, 9.34], [3.89, 4.9, 8.07], [2.03, 10.36, 4.72], [3.36, 6.75, 6.47], [10.05, 7.46, 3.98], [5.13, 8.61, 7.18], [7.08, 5.34, 5.04], [9.41, 1.97, 10.38], [7.72, 6.98, 8.26], [0.71, 5.89, 5.06], [2.72, 2.9, 1.09], [8.22, 10.69, 6.45], [0.54, 3.28, 5.23], [2.84, 8.82, 3.02], [8.17, 4.4, 3.1], [0.38, 9.3, 2.98], [2.61, 2.16, 4.94], [1.34, 0.91, 6.45], [7.26, 8.6, 0.57], [2.11, 10.04, 10.12], [10.34, 0.8, 1.9], [6.05, 3.82, 7.3], [3.84, 1.02, 10.51], [3.92, 2.36, 3.07], [2.58, 3.18, 9.58], [3.37, 6.7, 3.96], [9.96, 1.51, 6.12], [0.36, 0.86, 4.15], [3.47, 6.89, 1.62], [9.42, 3.11, 7.76], [10.61, 4.95, 3.0], [10.68, 3.0, 1.17], [9.93, 8.46, 7.99], [5.71, 5.98, 3.1], [9.3, 8.44, 10.34], [8.65, 10.77, 10.84], [6.24, 0.98, 3.54], [3.92, 4.91, 10.7], [2.2, 4.59, 6.39], [4.1, 0.1, 3.94], [5.72, 6.28, 7.22], [9.73, 2.63, 3.66]], "Fe": [[9.24, 4.79, 0.88], [4.06, 4.67, 2.19], [1.2, 2.69, 2.89], [6.02, 10.45, 5.48], [3.58, 2.7, 7.12], [1.69, 8.3, 0.94], [3.92, 9.17, 0.6], [5.77, 5.56, 9.44], [5.79, 10.22, 10.65], [10.88, 9.95, 0.41], [2.59, 0.91, 8.54], [5.2, 2.82, 0.73], [5.54, 6.88, 0.73], [1.12, 1.59, 10.62]], "Ni": [[1.67, 5.29, 8.86], [6.01, 3.46, 3.23], [9.68, 6.74, 6.36], [4.25, 9.92, 8.93], [6.57, 4.74, 1.13], [4.93, 0.57, 1.65], [5.46, 7.21, 5.05]], "Zr": [[1.36, 5.2, 0.73], [7.62, 9.63, 8.67], [5.69, 1.06, 7.9], [7.9, 2.29, 1.7], [10.53, 9.48, 5.72], [2.22, 0.21, 1.91], [3.37, 7.23, 9.51], [5.52, 8.91, 2.9], [9.99, 6.02, 9.27], [8.04, 6.82, 2.46], [7.68, 8.11, 5.75], [7.62, 3.71, 9.62], [2.2, 9.24, 7.4], [7.57, 2.64, 5.45], [8.6, 10.83, 3.88], [10.58, 0.14, 8.61], [4.55, 4.51, 5.18]]}}, "density": {"method": "The volume that VASP's r²SCAN gave after the learned potential's quench.", "known_error": "Against 31 measured amorphous metals it was 3% high on average, and its root-mean-square error in a change was 9%.", "g_per_cm3": 8.23}}